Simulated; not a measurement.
{"formula": "ScMgAgIn", "space_group": "F-43m", "property": "orbital make-up of the electronic states", "method": {"name": "r²SCAN, with Löwdin's projections of the states", "program": "our DFT code", "known_error": "In our tests on 61 crystals, our DFT code and VASP agreed within 0.05 eV on a centre and 1 point on a share nine times in ten, but another choice of orbitals often changes a share by 10 to 60% of itself, and typically moves a centre by 0.1 eV, or by 0.3 for an early metal's d and 0.7 for a metal's p."}, "notes": ["Our DFT code projects the states on free atoms' orbitals, made orthogonal by Löwdin's method, and our own script averages over energy, so counts and shares are approximate.", "A shell's centre is the mean energy of the middle 80% of its filled states, over all its element's atoms, and its marks are the means around their 10% and 90% points. Its count includes its share of the bonds, so a formally empty shell has one too.", "Energies are from the Fermi level, and states are counted down to −12 eV, or −17 for Sc 3d, In 5s and In 5p. A shell may have gaps between its marks, so its centre is a mean and needn't be a level. Weight in a distant band can pull a mark far out, and the centre too.", "Densities of states are of both spins, and are converged to about 5%, except beside narrow peaks and in dips. Those at the Fermi level are averaged over about 0.1 eV, so beside a steep edge they take in its tail.", "The rest of the states lies in shells that aren't named, such as most elements' outer s, or in no orbital, as between the atoms. Most metals' empty p shells aren't projected on, so their neighbours' counts and shares take in part of that weight.", "The d shell of Sc is wide enough to take in part of the neighbours' states, so its weight in the filled states and at the Fermi level can be too high.", "These states are calculated without spin–orbit coupling, which would split In 5p."], "values": {"filled_shells": {"Sc 3d": {"electrons_per_atom": 2.0, "centre_eV": -1.83, "lower_mark_eV": -5.3, "upper_mark_eV": -0.4}, "Ag 4d": {"electrons_per_atom": 9.8, "centre_eV": -5.35, "lower_mark_eV": -5.7, "upper_mark_eV": -4.7}, "In 5s": {"electrons_per_atom": 1.4, "centre_eV": -6.17, "lower_mark_eV": -7.8, "upper_mark_eV": -2.9}, "In 5p": {"electrons_per_atom": 3.2, "centre_eV": -2.56, "lower_mark_eV": -5.4, "upper_mark_eV": -0.8}}, "states_at_the_fermi_level_per_eV_per_atom": 0.35, "mean_states_per_eV_per_atom_in_ranges_from_the_fermi_level": {"−1.5 to 0 eV": 0.43, "−0.3 to 0 eV": 0.29, "0 to 0.3 eV": 0.5, "0 to 1.5 eV": 0.79}, "shares_at_the_fermi_level_percent": {"Sc 3d": 53, "In 5p": 20, "Ag 4d": 3, "In 5s": 1, "the rest": 23}, "states_at_the_fermi_level_per_eV_per_atom_of_its_element": {"Sc 3d": 0.75, "Ag 4d": 0.039, "In 5s": 0.014, "In 5p": 0.28}}, "structure": {"cell": {"a": 6.879}, "sites": [["Sc", "4a", 0, 0, 0], ["Mg", "4b", 0.5, 0.5, 0.5], ["Ag", "4c", 0.25, 0.25, 0.25], ["In", "4d", 0.75, 0.75, 0.75]], "relaxed_in": "r²SCAN", "starting_structure": "a calculated one from the Open Quantum Materials Database"}, "ground_state": {"method": "r²SCAN", "program": "our DFT code", "energy_above_hull_meV_per_atom": 35, "magnetic_order": "none"}, "notes_on_the_results": {"notes": ["Within 1.5 eV of the Fermi level the density of states, per eV and atom and averaged over about 0.1 eV, is highest (2.51) at +1.30 eV. It stays above half of that from +1.12 to +1.43 eV. Within 1.5 eV of the Fermi level it is lowest (0.22) at +0.45 eV."]}, "run_times": {"this_property": ["Our DFT code, r²SCAN single point with density of states (4 atoms, 9×9×9 k-mesh, 17×17×17 k-mesh for the density of states): 17 s on 4 vCPUs (AMD EPYC)."]}}